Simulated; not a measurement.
{"formula": "NaAl(SeO4)2", "space_group": "C2/m", "property": "electric field gradients and quadrupole couplings", "method": {"name": "r²SCAN", "program": "dft", "known_error": "In our tests on 74 crystals, 83 quadrupole couplings of various elements lay typically 10% from the measured ones, and within 25% four times in five, though small ones can be far off."}, "notes": ["The gradients are for atoms at rest. Vzz is the tensor's principal value of largest size. A coupling is the size of eQVzz/h, for the isotope's tabulated quadrupole moment Q (Stone, IAEA, INDC(NDS)-0833, 2021). A site's number counts its element's sites in the structure's order.", "The remaining notes are on the crystal's structure and ground state.", "The gap in r²SCAN is typically 20 to 30% too narrow, by our tests."], "values": {"sites": {"Na": {"Vzz_1e21_V_per_m2": -0.89, "asymmetry": 0.73, "isotope": "23Na", "quadrupole_coupling_size_MHz": 2.24, "highest_NQR_line_MHz": 1.22}, "Al": {"Vzz_1e21_V_per_m2": -0.94, "asymmetry": 0.55, "Vzz_axis": "towards a neighbouring O", "isotope": "27Al", "quadrupole_coupling_size_MHz": 3.33, "highest_NQR_line_MHz": 0.949}, "Se": {"Vzz_1e21_V_per_m2": -6.72, "asymmetry": 0.37}, "O1": {"Vzz_1e21_V_per_m2": 17.9, "asymmetry": 0.25, "isotope": "17O", "quadrupole_coupling_size_MHz": 11.1, "highest_NQR_line_MHz": 3.28}, "O2": {"Vzz_1e21_V_per_m2": 18.5, "asymmetry": 0.11, "isotope": "17O", "quadrupole_coupling_size_MHz": 11.5, "highest_NQR_line_MHz": 3.43}, "O3": {"Vzz_1e21_V_per_m2": 17.4, "asymmetry": 0.18, "isotope": "17O", "quadrupole_coupling_size_MHz": 10.8, "highest_NQR_line_MHz": 3.22}}}, "structure": {"cell": {"a": 8.071, "b": 5.309, "c": 7.074, "beta": 92.5}, "sites": [["Na", "2a", 0, 0, 0], ["Al", "2c", 0, 0, 0.5], ["Se", "4i", 0.3639, 0, 0.7181], ["O", "4i", 0.2288, 0, 0.5375], ["O", "4i", 0.2912, 0, 0.9256], ["O", "8j", 0.0164, 0.2477, 0.3039]], "relaxed_in": "r²SCAN", "starting_structure": "a calculated one, made by putting other elements into a structure from the Materials Project or the Crystallography Open Database and relaxing it with the learned potential PET-OMat"}, "ground_state": {"method": "r²SCAN", "program": "dft", "energy_above_hull_meV_per_atom": 0, "magnetic_order": "none"}, "notes_on_the_results": {"notes": ["By Löwdin's projections, Al's p orbital along the axis of Vzz holds 0.42 electrons, and the two across it 0.42 each on average. These counts move charge from anions to cations, so they compare only between sites with like neighbours, and to about 0.03 electron. In our tests an imbalance of under 0.2 electron followed the gradient poorly."]}, "run_times": {"this_property": ["r²SCAN single point with electric field gradients (12 atoms, 288 k-points): 22 s on 4 vCPUs (Intel Xeon).", "r²SCAN single point (12 atoms, 288 k-points): 29 s on 4 vCPUs (Intel Xeon).", "Together these used 3.4 vCPU-minutes."]}}